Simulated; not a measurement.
{"formula": "VO2", "space_group": "Pbca", "property": "a calculation that gave no result", "of": {"calculation": "magnetocrystalline anisotropy", "settings": {"functional": "r2SCAN", "self-consistent": false}}, "method": {"name": "magnetocrystalline anisotropy, for the crystal as relaxed in r²SCAN+U (U = 1 eV on V)", "program": "dft"}, "notes": ["The remaining notes are on the crystal's structure and ground state.", "A real form can lie above another if it is made at high pressure or temperature. DFT can also misrank two forms, as r²SCAN puts rutile above anatase, and hcp Co above bcc.", "r²SCAN+U can choose the wrong magnetic order, or give one to a crystal that really has none.", "A U can give moments to a compound with one d electron that really has none, as it does the metal SrVO₃, and VO₂, whose ions really pair."], "structure": {"cell": {"a": 5.109, "b": 9.061, "c": 5.32}, "sites": [["V", "8c", 0.1469, 0.129, 0.0916], ["O", "8c", 0.0299, 0.7267, 0.1196], ["O", "8c", 0.1925, 0.5071, 0.3641]], "relaxed_in": "r²SCAN+U (U = 1 eV on V)", "starting_structure": "a calculated one from the Materials Project"}, "ground_state": {"method": "r²SCAN+U", "program": "dft", "energy_above_hull_meV_per_atom": 6, "magnetic_order": "ferromagnetic"}, "notes_on_the_results": {"notes": ["The anisotropy is not settled, since the spins' response to spin–orbit coupling could not be solved in second variation. Self-consistent runs, which don't need that response, weren't made.", "The remaining notes are on the crystal's structure and ground state.", "The crystal lies 6 meV per atom above another structure of this formula, one from our own calculations in space group P2_1/c.", "The gap depends on the magnetic order: on the k-points of the final runs in r²SCAN+U, an order with opposed spins at +15.6 meV per V has a gap about 0.6 eV wider than the given order's."]}, "run_times": {"this_calculation": ["r²SCAN single point with force-theorem magnetic anisotropy (24 atoms, 64 k-points, spin-polarised): 27 s on 16 vCPUs (AMD EPYC).", "pymatgen, Ewald sums of magnetic dipoles: 1 s on 4 vCPUs (AMD EPYC).", "r²SCAN single point with force-theorem magnetic anisotropy, stopped by an error (24 atoms, 64 k-points, 512-point k-mesh for the non-self-consistent bands, spin-polarised): 81 s on 16 vCPUs (AMD EPYC).", "r²SCAN single point (24 atoms, 64 k-points, spin-polarised): 56 s on 4 vCPUs (AMD EPYC).", "Together these used 33 vCPU-minutes."]}}